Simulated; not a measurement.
{"formula": "Ba2MnSe3", "space_group": "Pnma", "property": "a calculation that gave no result", "of": {"calculation": "magnetocrystalline anisotropy", "settings": {"functional": "r2SCAN", "self-consistent": false}}, "method": {"name": "magnetocrystalline anisotropy, for the crystal as relaxed in r²SCAN+rVV10", "program": "dft"}, "notes": ["The remaining notes are on the crystal's structure and ground state.", "Without a U, the gap in r²SCAN+rVV10 of a compound with moments on an open d shell can be several times too narrow.", "r²SCAN+rVV10 can choose the wrong magnetic order, or give one to a crystal that really has none."], "structure": {"cell": {"a": 9.117, "b": 4.46, "c": 17.721}, "sites": [["Ba", "4c", 0.0813, 0.25, 0.2129], ["Ba", "4c", 0.2436, 0.25, 0.9568], ["Mn", "4c", 0.1278, 0.25, 0.6336], ["Se", "4c", -0.0016, 0.25, 0.3996], ["Se", "4c", 0.1827, 0.25, 0.7731], ["Se", "4c", 0.3757, 0.25, 0.572]], "relaxed_in": "r²SCAN+rVV10", "starting_structure": "a measured one from the Crystallography Open Database"}, "ground_state": {"method": "r²SCAN+rVV10", "program": "dft", "energy_above_hull_meV_per_atom": 0, "magnetic_order": "antiferromagnetic"}, "notes_on_the_results": {"notes": ["The anisotropy is not settled, since the spins' response to spin–orbit coupling comes out unstable. An unstable response may be the method's fault, or the calculated collinear order may be no minimum."]}, "run_times": {"this_calculation": ["r²SCAN single point with force-theorem magnetic anisotropy, stopped by an error, 3 runs (48 atoms, 8 k-points, spin-polarised): 5.6 to 10 min each on 16 vCPUs (AMD EPYC), summing to 22 min."]}}